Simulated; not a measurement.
{"formula": "MgHgTe2", "space_group": "R3m", "property": "Raman spectrum", "method": {"name": "harmonic modes at Γ, from force constants by displacements in r²SCAN+rVV10, and Born charges and Raman tensors by perturbation theory in r²SCAN, with Placzek's formula for a powder's areas at 532 nm and 300 K, off resonance", "program": "The DFT code, with our own scripts for the modes, their symmetries and their areas", "known_error": "In our tests on 40 insulators, half of 110 measured Raman lines were met within 1.4%, and nine in ten within 7%."}, "notes": ["Strongest means of largest area. Widths aren't calculated, and a narrow line may stand taller.", "Only a few kinds of bond are examined in naming a mode's motion, so it may also stretch others.", "The values leave out spin–orbit coupling.", "The remaining notes are on the crystal's structure and ground state.", "The ground state's two gaps alone don't show whether spin–orbit coupling has inverted the bands.", "Without spin–orbit coupling, a narrow gap in r²SCAN+rVV10 of a compound of Sb, Te, Hg or Tl can be too wide as well as too narrow.", "With spin–orbit coupling a gap in r²SCAN+rVV10 is usually too narrow, unless the bands are inverted, so it needn't be nearer the real one than the gap without."], "caution": "Some of these results are doubtful; see the notes after them.", "structure": {"cell": {"a": 4.598, "c": 22.305}, "sites": [["Mg", "3a", 0, 0, 0], ["Hg", "3a", 0, 0, 0.4982], ["Te", "3a", 0, 0, 0.371], ["Te", "3a", 0, 0, 0.8747]], "relaxed_in": "r²SCAN+rVV10", "starting_structure": "a calculated one from the Alexandria database"}, "values": {"lines_allowed_by_symmetry": 6, "strongest_line_cm-1": null, "strongest_line_percent_of_area": null, "strongest_line_efficiency_1e-9_per_cm_per_sr": null, "total_efficiency_1e-9_per_cm_per_sr": null, "lines": [{"frequency_cm-1": 26, "symmetry": "E", "area_percent_of_strongest": null, "kinetic_energy_and_motion": "Te 62%, Hg 27%"}, {"frequency_cm-1": 96, "symmetry": "A1", "area_percent_of_strongest": null, "kinetic_energy_and_motion": "Hg 50%, Te 47%; stretches Hg–Te"}, {"frequency_cm-1": 114, "symmetry": "E", "area_percent_of_strongest": null, "kinetic_energy_and_motion": "Te 68%, Hg 32%; stretches Hg–Te"}, {"frequency_cm-1": 127, "symmetry": "A1", "area_percent_of_strongest": null, "kinetic_energy_and_motion": "Te 91%; stretches Hg–Te"}, {"frequency_cm-1": 247, "symmetry": "A1", "area_percent_of_strongest": null, "kinetic_energy_and_motion": "Mg 91%; stretches Mg–Te"}, {"frequency_cm-1": 248, "symmetry": "E", "area_percent_of_strongest": null, "kinetic_energy_and_motion": "Mg 84%, Te 16%; stretches Mg–Te"}], "optical_modes_by_where_symmetry_allows_them": {"Raman and infrared": "3A1 + 3E"}, "mean_electronic_permittivity": 8.44}, "ground_state": {"method": "r²SCAN+rVV10", "program": "dft", "energy_above_hull_meV_per_atom": 11, "magnetic_order": "none"}, "notes_on_the_results": {"notes": ["In r²SCAN+rVV10 the least direct gap is only 0.63 eV, under our limit of 0.7 eV, below which a response of third order depends strongly on the gap, and may not be converged. So the lines' areas are unsettled, and nothing that rests on them counts as a value.", "Its lines under 50 cm⁻¹ aren't counted among the strongest, in the shares or in the efficiencies. They lie close to the laser's own line, and their areas go nearly as the inverse square of an unsure frequency. As calculated, and in percent of the strongest line above 50 cm⁻¹, the area is 297 at 26 cm⁻¹.", "By the unsettled areas, the line of largest area above 50 cm⁻¹, at 96 cm⁻¹ and of symmetry A1, has an efficiency of 3075 × 10⁻⁹ per cm and steradian, and 71% of the area of all the transverse lines above 50 cm⁻¹. Together, they have 4342 × 10⁻⁹ per cm and steradian.", "In the vibration at 96 cm⁻¹, with the largest move of an atom taken as 0.1 Å, the first-order changes of length include +0.01 to +0.04 Å for Mg–Te (2.78 to 2.80 Å long) and −0.06 to +0.11 Å for Hg–Te (2.82 to 2.84 Å long).", "For the three strongest lines above 50 cm⁻¹ by the unsettled areas, the sites with at least 15% of the kinetic energy are: Hg (50%) and Te2 (45%) in the A1 line at 96 cm⁻¹; Te1 (71%) and Te2 (20%) in the A1 line at 127 cm⁻¹; Te2 (67%) and Hg (32%) in the E line at 114 cm⁻¹. An element's sites are numbered in the structure's order.", "With a least direct gap of only 0.63 eV in r²SCAN+rVV10, the Raman strengths are rough, and in our test a gap of 1.2 eV gave ZnO the wrong strongest line. They grow fast as a gap narrows, so any error in the gap shows in them, and a laser of 2.33 eV that is near the real gap, or above it, gives other strengths, by resonance.", "Polar modes are given at their transverse frequencies, with only the Raman area that is scattered within about 15 cm⁻¹ of those. Their longitudinal and oblique waves scatter at other frequencies, up to 271 cm⁻¹, and are left out of the lines, the total and the shares.", "A separate calculation of its harmonic spectrum, by frozen waves, found no imaginary mode at its own wavevectors."]}, "run_times": {"this_property": ["r²SCAN+rVV10 finite-difference Γ-point phonons with their ground state (4 atoms, 256 k-points): 15 s on 16 vCPUs (AMD EPYC).", "r²SCAN DFPT permittivity and Born charges with their ground state (4 atoms, 256 k-points, further k-points of its own for the field's response): 35 s on 16 vCPUs (AMD EPYC).", "r²SCAN DFPT Raman tensors and χ⁽²⁾ with their ground state (4 atoms, 5×5×5 k-mesh, 12×12×12 k-mesh for the density and further k-points of its own for the field's response): 3.9 min on 16 vCPUs (AMD EPYC).", "Together these used 75 vCPU-minutes."]}}